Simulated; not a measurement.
{"formula": "Fe5P6TeO24", "space_group": "P1", "property": "relaxed structure and formation energy", "method": {"name": "r²SCAN+U (U = 2.5 eV on Fe)", "program": "dft", "known_error": "On oxides and halides with a U in our tests, it missed measured formation enthalpies by 0.03 eV per atom and volumes by 1% on average. Its competing phases and elements may have used any of our builds. Put on one zero, their energies agreed within 0.13 meV per atom in nine of ten, but about one magnetic run in fifty ended in another state."}, "notes": ["A learned potential took the relaxation's first steps, and DFT finished it. No distortion of lower symmetry was looked for, except any that an order of spins or orbitals brings, so the crystal may be unstable against one.", "The values with spin–orbit coupling rest on a further run, with no atom moved and the spins started along c. All the others leave it out.", "The hull is built from a list of measured and predicted phases of these elements, in the same method. Most of those were relaxed by a learned potential and then loosely by DFT, which in a few left the potential's cell as it was.", "The energies of the metals with a U, and of O₂, F₂ and Cl₂, each have a shift that is fitted to measured formation enthalpies.", "A label such as Fe1 counts that element's sites, in the structure's order.", "In our tests on oxides, the gap in r²SCAN with a U missed measured ones by 0.5 eV on average, and was about as often too wide as too narrow.", "r²SCAN+U can choose the wrong magnetic order, or give one to a crystal that really has none.", "With a U, an order of the d orbitals can distort a crystal far more than it really does."], "caution": "Some of these results are doubtful; see the notes after them.", "values": {"formation_energy_eV_per_atom": -2.081, "energy_above_hull_meV_per_atom": 62, "band_gap_eV": 0.19, "gap_is_direct": false, "least_direct_gap_eV": 0.21, "density_g_per_cm3": 3.64, "volume_Å3_per_atom": 12.37, "magnetic_order": "ferrimagnetic", "kind_of_order_is_decided_in_this_method": true, "net_moment_μB_per_formula_unit": 4.0, "formation_energy_with_spin_orbit_eV_per_atom": -2.079, "band_gap_with_spin_orbit_eV": 0.2, "dimensions_of_bonding": 3, "is_polar": true, "nearest_neighbours_Å": {"P–O": 1.5, "Fe–O": 1.93, "Te–O": 2.05}, "neighbours": {"Fe1 and Fe4": "6 O at 2.08 to 2.24 Å", "Fe2, Fe3 and Fe5": "6 O at 1.93 to 2.11 Å [FeO₆ octahedron, angles 77 to 101°]", "P1, P2, P3, P4, P5 and P6": "4 O at 1.50 to 1.62 Å", "Te": "6 O (3 at 2.05, 2 at 2.06 and 1 at 2.07 Å) [TeO₆ octahedron, angles 77 to 108°]", "O1, O16 and O20": "1 P at 1.57 Å and 1 Te at 2.05 to 2.06 Å (P–O–Te 138 to 141°)", "O2, O6, O7, O10, O11, O14, O15, O19 and O22": "1 P at 1.53 to 1.54 Å and 2 Fe at 2.03 to 2.22 Å", "O3, O18 and O23": "1 P at 1.61 to 1.62 Å, 1 Te at 2.05 to 2.07 Å and 1 Fe at 2.22 to 2.24 Å", "O4, O5, O8, O9, O12, O13, O17, O21 and O24": "1 P at 1.50 to 1.51 Å and 1 Fe at 1.93 to 1.94 Å (P–O–Fe 149 to 163°)"}, "shortest_distances_of_other_pairs_Å": {"Fe–Fe": 2.9}, "lowest_mixture_of_other_formulas": [{"formula": "FePO4", "space_group": "P-1", "share_of_atoms": 0.417, "formation_energy_eV_per_atom": -2.197, "structure_is_from": "the Materials Project"}, {"formula": "Fe7(PO4)6", "space_group": "P-1", "share_of_atoms": 0.257, "formation_energy_eV_per_atom": -2.199, "structure_is_from": "the Materials Project"}, {"formula": "P2Te2O9", "space_group": "Cc", "share_of_atoms": 0.181, "formation_energy_eV_per_atom": -1.856, "structure_is_from": "the Materials Project"}, {"formula": "Fe3(P2O7)2", "space_group": "Pnma", "share_of_atoms": 0.146, "formation_energy_eV_per_atom": -2.247, "structure_is_from": "the Materials Project"}], "energy_above_that_mixture_meV_per_atom": 62}, "structure": {"cell": {"a": 8.462, "b": 8.513, "c": 8.528, "alpha": 60.98, "beta": 61.19, "gamma": 61.21}, "sites": [["Fe", "1a", 0, 0, 0], ["Fe", "1a", 0.1384, 0.1408, 0.1424], ["Fe", "1a", 0.3497, 0.3486, 0.351], ["Fe", "1a", 0.4951, 0.4947, 0.4972], ["Fe", "1a", 0.6402, 0.6417, 0.6433], ["P", "1a", 0.0507, 0.4445, 0.7428], ["P", "1a", 0.2486, 0.9487, 0.5387], ["P", "1a", 0.4425, 0.7415, 0.0519], ["P", "1a", 0.5354, 0.249, 0.9502], ["P", "1a", 0.7421, 0.0494, 0.4436], ["P", "1a", 0.946, 0.5352, 0.2512], ["Te", "1a", 0.8489, 0.8494, 0.852], ["O", "1a", 0.0354, 0.5969, 0.8068], ["O", "1a", 0.047, 0.2571, 0.9091], ["O", "1a", 0.0786, 0.9389, 0.7399], ["O", "1a", 0.1046, 0.5002, 0.3103], ["O", "1a", 0.1808, 0.9874, 0.385], ["O", "1a", 0.248, 0.4213, 0.5905], ["O", "1a", 0.2529, 0.9059, 0.0512], ["O", "1a", 0.3053, 0.107, 0.5074], ["O", "1a", 0.3828, 0.1803, 0.9856], ["O", "1a", 0.4003, 0.752, 0.5685], ["O", "1a", 0.4203, 0.586, 0.2455], ["O", "1a", 0.5014, 0.3041, 0.1099], ["O", "1a", 0.5106, 0.6765, 0.8879], ["O", "1a", 0.5625, 0.4038, 0.7557], ["O", "1a", 0.5888, 0.245, 0.4204], ["O", "1a", 0.5929, 0.8074, 0.0399], ["O", "1a", 0.6753, 0.8874, 0.5049], ["O", "1a", 0.7382, 0.0806, 0.9397], ["O", "1a", 0.7484, 0.562, 0.4037], ["O", "1a", 0.8061, 0.0317, 0.5976], ["O", "1a", 0.8894, 0.5098, 0.6729], ["O", "1a", 0.9084, 0.0504, 0.2562], ["O", "1a", 0.9374, 0.7372, 0.0828], ["O", "1a", 0.9831, 0.3844, 0.1812]], "relaxed_in": "r²SCAN+U (U = 2.5 eV on Fe)", "before_relaxation": {"source": "a calculated one from the Materials Project", "space_group": "R3", "cell": {"a": 8.744, "c": 20.736}, "sites": [["Fe", "3a", 0, 0, 0], ["Fe", "3a", 0, 0, 0.1414], ["Fe", "3a", 0, 0, 0.3497], ["Fe", "3a", 0, 0, 0.4959], ["Fe", "3a", 0, 0, 0.6439], ["P", "9b", 0.0075, 0.711, 0.2462], ["P", "9b", 0.0289, 0.3612, 0.4135], ["Te", "3a", 0, 0, 0.8519], ["O", "9b", 0.0044, 0.2184, 0.811], ["O", "9b", 0.0069, 0.1721, 0.4226], ["O", "9b", 0.0149, 0.8256, 0.9249], ["O", "9b", 0.0212, 0.8134, 0.3074], ["O", "9b", 0.1417, 0.4654, 0.356], ["O", "9b", 0.1416, 0.6738, 0.8525], ["O", "9b", 0.1639, 0.4886, 0.7385], ["O", "9b", 0.1704, 0.681, 0.2358]]}}, "notes_on_the_results": {"notes": ["The crystal's structure is within 0.1 Å of space group R3.", "The crystal's relaxation began in space group R3 with 36 atoms in the primitive cell, and didn't keep that symmetry.", "Through its 6 O, Fe1 shares faces with 1 Fe and 1 Te, and corners with 6 P. Through their 6 O, Fe2, Fe3 and Fe5 each share a face with 1 Fe, and corners with 6 P. Through its 6 O, Fe4 shares faces with 2 Fe, and corners with 6 P. Through its 4 O, each P shares corners with 5 Fe and 1 Te. Through its 6 O, Te shares a face with 1 Fe, and corners with 6 P.", "The formation energy is relative to Fe's fitted energy, black P (measured enthalpies usually start from red P or else from white P, which lies higher), trigonal Te and O₂'s fitted energy.", "The FePO₄ in the mixture lies 17 meV per atom below a measured form, which is in space group P3_121 (COD 1518115).", "No other structure of this formula was found to lie lower.", "Occupations of the d shells' natural orbitals, out of 1 for each spin, with U = 2.5 eV on Fe: Fe1, majority 1.00 × 2, 0.99 × 3 and minority 0.93, 0.10, 0.08, 0.03 × 2; Fe2, majority 1.00, 0.99 × 4 and minority 0.22, 0.21, 0.10 × 2, 0.08; Fe3, majority 1.00, 0.99 × 4 and minority 0.22, 0.21, 0.10 × 2, 0.07; Fe4, majority 1.00 × 2, 0.99 × 3 and minority 0.98, 0.09, 0.07, 0.02 × 2. Other sites are left out.", "The electrons with a U may settle in several states, and this is the lowest that a search found in this cell. The orbitals with a U have less symmetry than the starting structure, and the atoms were free to follow.", "The band gap is indirect, from the zone-boundary point k = (0, 0, 0.5) to Γ. Both edges of the gap belong to the minority spin. The least direct gap within one spin lies at Γ. Here k is in the reciprocal axes of the conventional cell.", "Spin–orbit coupling changes the gap by at most a third, and on average narrows the direct gaps by under a third of the least one, so the bands are taken not to be inverted by it. Its band edges weren't searched for again with spin–orbit coupling, so its gap with that may be too wide."]}, "run_times": {"relaxation_and_ground_state": ["The learned potential PET-OMat, first guess at the structure, which DFT may not use (36 atoms): 12 s on 4 vCPUs (AMD EPYC).", "r²SCAN+U single point (36 atoms, 3×3×3 k-mesh, spin-polarised): 31 s on 16 vCPUs (AMD EPYC).", "r²SCAN+U search for the lowest filling of the orbitals, 3 runs (36 atoms, spin-polarised, light settings): from 7.3 min (8 k-points) to 23 min (9 k-points) on 4 vCPUs (AMD EPYC), summing to 50 min.", "r²SCAN+U single point, 57 runs: from 20 s (36 atoms, 3×3×3 k-mesh, light settings) to 5.3 min (36 atoms, 192 k-points, spin-polarised) on 16 vCPUs (AMD EPYC), summing to 55 min.", "r²SCAN+U relaxation, 9 runs (36 atoms, spin-polarised): from 2.2 min (108 k-points, 2 steps) to 17 min (108 k-points, 17 steps) on 16 vCPUs (AMD EPYC), summing to 61 min.", "r²SCAN+U single point with band energies, 3 runs (36 atoms, spin-polarised): from 44 s (3×3×3 k-mesh, bands at 18 k-points) to 4.6 min (108 k-points, bands at 230 k-points) on 16 vCPUs (AMD EPYC), summing to 6.9 min.", "r²SCAN+U+SOC single point with band energies (36 atoms, 3×3×3 k-mesh, bands at 18 k-points): 2.4 min on 16 vCPUs (AMD EPYC).", "Together these used 37 vCPU-hours."]}}